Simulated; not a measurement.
{"formula": "C24H18Cl4Mn2N12", "space_group": "P-1", "property": "band gap and magnetic moments under pressure", "method": {"name": "r²SCAN+rVV10, from cells of slightly less and more volume with the shape and atoms relaxed, at 0 K", "program": "dft", "known_error": "In our tests of r²SCAN on nine mostly stiff crystals without moments, the gap's dE/d ln V was on average 1.0 eV from the measured one and its dE/dP 7 meV per GPa, though a soft crystal's error per GPa can be many times that, and those tests say nothing of a magnet's slopes."}, "notes": ["Its molecules, chains or layers are only weakly bound to one another, so the modulus, and any slope per GPa, is rough.", "The remaining notes are on the crystal's structure and ground state.", "Without a U, the gap in r²SCAN+rVV10 of a compound with moments on an open d shell can be several times too narrow.", "r²SCAN+rVV10 can choose the wrong magnetic order, or give one to a crystal that really has none."], "caution": "Some of these results are doubtful; see the notes after them.", "structure": {"cell": {"a": 6.875, "b": 7.359, "c": 14.989, "alpha": 100.59, "beta": 88.78, "gamma": 112.67}, "sites": [["Mn", "2i", 0.0927, 0.0059, 0.3021], ["C", "2i", 0.0137, 0.3331, 0.0863], ["C", "2i", 0.067, 0.2944, 0.1673], ["C", "2i", 0.0736, 0.95, 0.5027], ["C", "2i", 0.1377, 0.8255, 0.9716], ["C", "2i", 0.16, 0.0335, 0.8741], ["C", "2i", 0.2452, 0.2374, 0.8518], ["C", "2i", 0.2648, 0.8488, 0.5899], ["C", "2i", 0.2594, 0.7754, 0.4292], ["C", "2i", 0.2662, 0.4331, 0.7473], ["C", "2i", 0.3276, 0.7567, 0.5121], ["C", "2i", 0.3957, 0.6003, 0.8081], ["C", "2i", 0.4394, 0.5705, 0.8931], ["N", "2i", 0.019, 0.8889, 0.8126], ["N", "2i", 0.135, 0.9438, 0.5853], ["N", "2i", 0.1338, 0.8742, 0.4242], ["N", "2i", 0.1876, 0.2516, 0.7692], ["N", "2i", 0.2249, 0.0089, 0.9522], ["N", "2i", 0.3657, 0.3887, 0.9147], ["H", "2i", 0.0875, 0.482, 0.0709], ["H", "2i", 0.1802, 0.41, 0.2177], ["H", "2i", 0.1927, 0.8083, 0.036], ["H", "2i", 0.2225, 0.4425, 0.6797], ["H", "2i", 0.3071, 0.7138, 0.3652], ["H", "2i", 0.3201, 0.8497, 0.6574], ["H", "2i", 0.4292, 0.6769, 0.5163], ["H", "2i", 0.4603, 0.748, 0.7908], ["H", "2i", 0.464, 0.3064, 0.0541], ["Cl", "2i", 0.3235, 0.8706, 0.2145], ["Cl", "2i", 0.3167, 0.3406, 0.3716]], "relaxed_in": "r²SCAN+rVV10", "starting_structure": "a measured one from the Crystallography Open Database"}, "values": {"gap_slope_with_pressure_meV_per_GPa": -74.3, "gap_slope_with_log_volume_eV": 1.05, "least_direct_gap_slope_with_log_volume_eV": 0.96, "log_moment_slope_with_log_volume": 0.0, "hydrostatic_bulk_modulus_GPa": 14.2}, "ground_state": {"method": "r²SCAN+rVV10", "program": "dft", "energy_above_hull_meV_per_atom": 230, "band_gap_eV": 1.08, "magnetic_order": "antiferromagnetic"}, "notes_on_the_results": {"notes": ["With 2% less and more volume (steps of 0.02 in ln V), and the shape and atoms relaxed, in the same magnetic order, the pressure changes by +0.31 and −0.26 GPa, which is a bulk modulus of 14.2 GPa. Each 1% of volume changes a by 0.51%, b by 0.27% and c by 0.24%, and the angles too.", "The r²SCAN+rVV10 gap changes by −23 meV when squeezed and by +19 meV when stretched, so dE/d ln V is 1.05 eV and dE/dP is −74.3 meV per GPa.", "The least direct gap changes by −21 meV when squeezed and by +17 meV when stretched, so its dE/d ln V is 0.96 eV and its dE/dP is −67.8 meV per GPa.", "The integral of the spin density's size, which is 0.17 μB per atom, changes by 0.00% when squeezed and by 0.00% when stretched, so d ln m/d ln V is 0.00.", "A slope of under 1 eV in the volume is within the method's error, so even its sign is unsure."]}, "run_times": {"this_property": ["r²SCAN+rVV10 relaxation in a fixed cell, 9 runs (120 atoms, 40 k-points, spin-polarised): from 94 s (4 steps) to 14 min (7 steps) on 16 vCPUs, summing to 62 min.", "r²SCAN+rVV10 single point with band energies, 3 runs (120 atoms, 40 k-points, spin-polarised): from 2.2 min (bands at 22 k-points) to 3.8 min (bands at 21 k-points) on 16 vCPUs (Intel Xeon), summing to 9.5 min.", "Together these used 19 vCPU-hours."]}}